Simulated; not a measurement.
{"formula": "CuSc2SeS3", "space_group": "R-3m", "property": "band gap", "method": {"name": "HSE06, without phonons or spin–orbit coupling", "program": "dft", "known_error": "In our tests HSE06 closed several narrow gaps, of up to 0.3 eV, and an optical one of 0.75 eV. A zero can also be false where the real crystal has a lower symmetry."}, "notes": ["The calculation keeps the crystal's symmetry, so it could miss a gap that needs orbitals or charges to order, or atoms to pair."], "structure": {"cell": {"a": 7.403, "c": 18.293}, "sites": [["Cu", "6c", 0, 0, 0.3865], ["Sc", "3a", 0, 0, 0], ["Sc", "9d", 0.5, 0, 0.5], ["Se", "6c", 0, 0, 0.2541], ["S", "18h", 0.1607, 0.8393, 0.0856]], "relaxed_in": "r²SCAN", "starting_structure": "a calculated one from the Alexandria database"}, "values": {"band_gap_eV": 0.0}, "ground_state": {"method": "r²SCAN", "program": "dft", "energy_above_hull_meV_per_atom": 86, "band_gap_eV": 0.0, "magnetic_order": "none"}, "run_times": {"this_property": ["HSE06 single point with band energies (14 atoms, 4×4×4 k-mesh, bands at 3 k-points): 2.6 min on 16 vCPUs (Intel Xeon).", "HSE06 single point (14 atoms, 4×4×4 k-mesh): 17 s on 16 vCPUs (AMD EPYC).", "Together these used 47 vCPU-minutes."]}}